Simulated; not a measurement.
{"series": "Crystals in Pnma with 4 Ru and 4+8 X in the primitive cell: Hall coefficients", "what_changes": "the element X, and at times its site or the structure's type", "about": "These values are gathered from the members' own records, and the series may have further members that aren't given here. A pair of members is compared in the methods that have both. The methods disagree on it if two put it in opposite orders, each by more than any stated margin, and it's otherwise too close to tell if one is within that margin. Signs are counted likewise. A percentage is null where the mean size is within the margin. Agreement between methods doesn't show that they're right.", "quantities": [{"quantity": "the mean weak-field Hall coefficient at 295 K, for equal mean free paths, in 1e-10 m³/C", "methods_and_checks": ["Plane-wave PAW DFT, on perfect crystals at zero pressure, some of which may really be disordered, or stable only at another pressure or temperature. The main method is r²SCAN. Every method takes the main one's 0 K lattice. The transport is semiclassical, and the scattering isn't calculated: all states are assumed to have equal paths. The mean is a third of the Hall tensor's trace, and is negative for electrons. Our Hall coefficients missed their lab check, which was fixed beforehand for equal paths. In 15 nonmagnetic compounds at room temperature, two of them silicides and none an aluminide, the main method's differed from the measured ones by a median 59%, with one sign wrong, and 5 of 14 elements' signs were wrong too. For equal times the compounds' differed by 57%, with no sign wrong. With the phonons' own scattering they differed by 39%, with no sign wrong, in the 14 that gave a value. Most of the measurements are of films or were read off figures, and three doubtful ones were left out. Other studies of three of our worst misses, which we looked for only afterwards, differ from those used by up to tenfold and lie nearer to ours, so these figures may overstate our errors up to twofold."], "members": [{"member": "Y3Ru (Pnma)", "note": "In HSE06 the program warned of a possible lower state, with a gap or unpaired spins, though true metals can get that warning too. None was searched for. In r²SCAN its bands' parts of the mean Hall coefficient for equal paths nearly cancel, so unequal scattering could change even its sign.", "r²SCAN": -2.2, "PBEsol": -3.27, "LAK": -1.62, "HSE06": -1.56, "r²SCAN with spin–orbit coupling": -3.41}, {"member": "La3Ru (Pnma)"}, {"member": "Lu3Ru (Pnma)", "note": "In HSE06 the program warned of a possible lower state, with a gap or unpaired spins, though true metals can get that warning too. None was searched for. In r²SCAN its bands' parts of the mean Hall coefficient for equal paths nearly cancel, so unequal scattering could change even its sign.", "r²SCAN": -7.66, "PBEsol": -6.07, "LAK": -7.91, "HSE06": -10.4, "r²SCAN with spin–orbit coupling": -9.39}]}, {"quantity": "the mean weak-field Hall coefficient at 295 K, for equal relaxation times, in 1e-10 m³/C", "methods_and_checks": ["Plane-wave PAW DFT, on perfect crystals at zero pressure, some of which may really be disordered, or stable only at another pressure or temperature. The main method is r²SCAN. Every method takes the main one's 0 K lattice. The transport is semiclassical, and the scattering isn't calculated: all states are assumed to have equal times. The mean is a third of the Hall tensor's trace, and is negative for electrons. Our Hall coefficients missed their lab check, which was fixed beforehand for equal paths. In 15 nonmagnetic compounds at room temperature, two of them silicides and none an aluminide, the main method's differed from the measured ones by a median 59%, with one sign wrong, and 5 of 14 elements' signs were wrong too. For equal times the compounds' differed by 57%, with no sign wrong. With the phonons' own scattering they differed by 39%, with no sign wrong, in the 14 that gave a value. Most of the measurements are of films or were read off figures, and three doubtful ones were left out. Other studies of three of our worst misses, which we looked for only afterwards, differ from those used by up to tenfold and lie nearer to ours, so these figures may overstate our errors up to twofold."], "members": [{"member": "Y3Ru (Pnma)", "note": "In HSE06 the program warned of a possible lower state, with a gap or unpaired spins, though true metals can get that warning too. None was searched for. In r²SCAN its bands' parts of the mean Hall coefficient for equal paths nearly cancel, so unequal scattering could change even its sign.", "r²SCAN": -2.79, "PBEsol": -4.26, "LAK": -2.79, "HSE06": -1.94, "r²SCAN with spin–orbit coupling": -4.09}, {"member": "La3Ru (Pnma)"}, {"member": "Lu3Ru (Pnma)", "note": "In HSE06 the program warned of a possible lower state, with a gap or unpaired spins, though true metals can get that warning too. None was searched for. In r²SCAN its bands' parts of the mean Hall coefficient for equal paths nearly cancel, so unequal scattering could change even its sign.", "r²SCAN": -6.41, "PBEsol": -5.61, "LAK": -8.08, "HSE06": -9.89, "r²SCAN with spin–orbit coupling": -9.76}]}, {"quantity": "the transverse magnetoresistance at 295 K, in 10 T and for a path of 10 nm, in %", "methods_and_checks": ["Plane-wave PAW DFT, on perfect crystals at zero pressure, some of which may really be disordered, or stable only at another pressure or temperature. The main method is r²SCAN. Every method takes the main one's 0 K lattice. The transport is semiclassical, and the scattering isn't calculated: all states are assumed to have equal paths. It's a mean over three axes at right angles, and has no lab check."], "members": [{"member": "Y3Ru (Pnma)", "note": "In HSE06 the program warned of a possible lower state, with a gap or unpaired spins, though true metals can get that warning too. None was searched for.", "r²SCAN": 4.6, "PBEsol": 4.5, "LAK": 4.9, "HSE06": 5.0, "r²SCAN with spin–orbit coupling": 5.3}, {"member": "La3Ru (Pnma)"}, {"member": "Lu3Ru (Pnma)", "note": "In HSE06 the program warned of a possible lower state, with a gap or unpaired spins, though true metals can get that warning too. None was searched for.", "r²SCAN": 4.4, "PBEsol": 4.1, "LAK": 4.7, "HSE06": 4.8, "r²SCAN with spin–orbit coupling": 5.0}]}]}